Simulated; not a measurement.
{"formula": "CoRh4Pt", "space_group": "P4/mmm", "property": "orbital make-up of the electronic states", "method": {"name": "r²SCAN, with Löwdin's projections of the states", "program": "our DFT code", "known_error": "In our tests on 61 crystals, our DFT code and VASP agreed within 0.05 eV on a centre and 1 point on a share nine times in ten, but another choice of orbitals often changes a share by 10 to 60% of itself, and typically moves a centre by 0.1 eV, or by 0.3 for an early metal's d and 0.7 for a metal's p."}, "notes": ["Our DFT code projects the states on free atoms' orbitals, made orthogonal by Löwdin's method, and our own script averages over energy, so counts and shares are approximate.", "A shell's centre is the mean energy of the middle 80% of its filled states, over all its element's atoms, and its marks are the means around their 10% and 90% points. Its count includes its share of the bonds, so a formally empty shell has one too.", "Energies are from the Fermi level, and states are counted down to −12 eV. A shell may have gaps between its marks, so its centre is a mean and needn't be a level. Weight in a distant band can pull a mark far out, and the centre too.", "Densities of states are of both spins, and are converged to about 5%, except beside narrow peaks and in dips. Those at the Fermi level are averaged over about 0.1 eV, so beside a steep edge they take in its tail.", "The rest of the states lies in shells that aren't named, such as most elements' outer s, or in no orbital, as between the atoms. Most metals' empty p shells aren't projected on, so their neighbours' counts and shares take in part of that weight.", "These states are calculated without spin–orbit coupling, which would split Pt 5d.", "The remaining notes are on the crystal's structure and ground state.", "r²SCAN puts the magnetic metals Cr, Fe and Co too low in energy beside many of their compounds, so one that has been made can seem unstable, most of all where that element is among its competing phases.", "r²SCAN can give a metal moments that are too large, or that the real one lacks, and can choose the wrong order."], "caution": "The crystal's structure or ground state is in some doubt; see the notes after the results.", "structure": {"cell": {"a": 2.698, "c": 11.236}, "sites": [["Co", "1a", 0, 0, 0], ["Rh", "2g", 0, 0, 0.3242], ["Rh", "2h", 0.5, 0.5, 0.1555], ["Pt", "1d", 0.5, 0.5, 0.5]], "relaxed_in": "r²SCAN", "starting_structure": "a calculated one from the Alexandria database"}, "values": {"filled_shells": {"Co 3d": {"electrons_per_atom": 7.6, "centre_eV": -2.99, "lower_mark_eV": -5.1, "upper_mark_eV": -0.7}, "Rh 4d": {"electrons_per_atom": 8.2, "centre_eV": -2.98, "lower_mark_eV": -5.5, "upper_mark_eV": -0.6}, "Pt 5d": {"electrons_per_atom": 8.8, "centre_eV": -3.95, "lower_mark_eV": -6.3, "upper_mark_eV": -1.1}}, "states_at_the_fermi_level_per_eV_per_atom": 1.41, "mean_states_per_eV_per_atom_in_ranges_from_the_fermi_level": {"−1.5 to 0 eV": 1.28, "−0.3 to 0 eV": 1.35, "0 to 0.3 eV": 1.43, "0 to 1.5 eV": 1.0}, "shares_at_the_fermi_level_percent": {"Rh 4d": 72, "Pt 5d": 13, "Co 3d": 11, "the rest": 4}, "states_at_the_fermi_level_per_eV_per_atom_of_its_element": {"Co 3d": 0.91, "Rh 4d": 1.52, "Pt 5d": 1.13}}, "ground_state": {"method": "r²SCAN", "program": "our DFT code", "energy_above_hull_meV_per_atom": 61, "magnetic_order": "ferromagnetic", "kind_of_order_is_decided_in_this_method": false}, "notes_on_the_results": {"notes": ["Within 1.5 eV of the Fermi level the density of states, per eV and atom and averaged over about 0.1 eV, is highest (1.46) at +0.15 eV. Within 1.5 eV of the Fermi level it is lowest (0.28) at the upper end of that range.", "The remaining notes are on the crystal's structure and ground state.", "The magnetic order is undecided, since the lowest states are too close to rank with confidence."]}, "run_times": {"this_property": ["Our DFT code, r²SCAN single point with density of states, 2 runs (6 atoms, 3,456-point k-mesh for the density of states, spin-polarised): 41 s (676 k-points) and 45 s (2,000 k-points) on 16 vCPUs (AMD EPYC)."]}}